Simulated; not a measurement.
{"fragment": "CHCHCH", "formula": "C3H3", "face": "Pt(111)", "about": "Part of a network of reactions for the thermal atomic layer deposition of Pt on itself. The slab was cut from the crystal at rev-vdW-DF2's lattice (a = 3.954 Å), and is 6.8 Å thick, with its lowest 50% of atoms held. In rev-vdW-DF2's tests of this slab with Cl, CO and an adatom, a finer k-mesh than the energies' moved an energy of adsorption by up to 0.02 eV (1.5%), a wider cell (where the site was the same) by 0.03 eV (1.7%), and more held layers by 0.04 eV (2.7%), where the percentages are of those energies' mean size.", "method": "Plane-wave PAW DFT. rev-vdW-DF2 made the structures and vibrations, from starts that learned potentials proposed, and r²SCAN+rVV10, optB88-vdW and RPBE are single points on those structures. optB88-vdW is close kin to rev-vdW-DF2, so their agreement shows little, and RPBE has no dispersion, so it binds large fragments too weakly. A star marks what is adsorbed. Each fragment is alone in its cell on a clean face, where a film that grows is crowded and rough. Energies are electronic, with no zero-point energy unless they say so. The slab is Pt76, with its lowest 38 atoms held, in a cell of 1.29 nm² by 22.5 Å, with a dipole correction. Its k-mesh is 2×2 shifted for structures and 3×3 shifted for energies, which are extrapolated from a Gaussian smearing of 0.2 eV. Each energy had a search for lower electronic states. rev-vdW-DF2's also tested for a magnet, and the other methods have spin only where it found one. Free molecules and solids were relaxed in rev-vdW-DF2 too, in cells and meshes of their own, and each method has one cutoff for them and the slab. Atoms count as bonded within 1.22 times the sum of their covalent radii plus 0.1 Å, and hollows of different stacking aren't told apart. Wavenumbers are with the slab held still, so by the reduced mass the stretch of a bond to one of its atoms is too low, by up to about half where that atom is much the lighter.", "search": "The learned potential PET-MAD relaxed 112 starts, which were made by docking it at random sites. It then tried 64 changes to the lowest. Another learned potential relaxed 144 more starts. DFT relaxed 5 of the proposed structures.", "known_errors": ["Against 9 binding energies of H, O and small molecules on Ru, Rh and Ir, derived from measurements, the mean absolute error was 0.33 eV (29% of the mean size) in rev-vdW-DF2, 0.49 (43%) in r²SCAN+rVV10, 0.33 (29%) in optB88-vdW and 0.29 (25%) in RPBE. In rev-vdW-DF2, all of them were too strong. RPBE's error is mostly that of NH₃ and two alkanes, which it binds too weakly or not at all. In rev-vdW-DF2, 7 differences between them of over 0.2 eV (0.61 on average) were 25% off, and 100% had the right sign. So rev-vdW-DF2 missed our pass mark (0.2 eV and 25%, with differences under 50% off and 85% right in sign). Trends between faces are barely tested. No measured case had a halogen, a precursor or a large ligand, or was on Mo or a compound.", "A random 75 early fragments were searched again, about three times as hard and from another seed. In rev-vdW-DF2 that found a state over 0.1 eV lower (3% of a mean formation energy) in 6 of them, by at most 0.8 eV. The larger ones among them had had about 50 to 65 starts on PET-MAD, where later ones have 112."], "first_starts_that_became_something_else_on_PET-MAD": {"CHCCH* + H*": 9}, "formation_energy_eV": {"reaction": "3 CH4(g) → CHCHCH* + 4.5 H2(g)", "rev-vdW-DF2": 2.82, "r²SCAN+rVV10": 2.91, "optB88-vdW": 2.94, "RPBE": 4.06, "range": "1.24 eV, 39% of their mean size (0.12 eV without RPBE)", "signs": "agree"}, "in_rev-vdW-DF2": {"bonded": "C to 2 Pt (×2); C to 1 Pt", "bonds_to_the_slab_Å": {"C1–Pt(s)": [2.02, 2.11], "C3–Pt(s)": [2.21], "C5–Pt(s)": [2.01, 2.16]}, "own_bonds_Å": {"C1–H2": 1.1, "C1–C3": 1.46, "C3–H4": 1.1, "C3–C5": 1.44, "C5–H6": 1.1}, "bader_charge_e": -0.1, "bader_charges_e": {"C1": -0.13, "H2": 0.08, "C3": -0.04, "H4": 0.06, "C5": -0.14, "H6": 0.07}, "work_function_eV": {"clean": 5.95, "with_it": 5.35}, "d_band_centre_of_the_bonded_atoms_when_clean_eV": -2.18, "largest_move_of_a_slab_atom_Å": 0.24, "wavenumbers_cm-1": "206 279 331 406 484 550 633 741 807 899 965 1083 1162 1211 1337 2969 2994 3012", "poses_and_their_eV_above_it_on_the_structures_mesh": [["C to 2 Pt (×2); C to 1 Pt", 0.0], ["C to 2 Pt (×2); C to 1 Pt", 0.06], ["C to 1 Pt; C to 2 Pt", 0.26], ["C to 2 Pt (×2); C to 1 Pt", 0.3], ["C to 1 Pt (×2)", 0.43]], "structure_Å": "C1 0.00 0.00 1.58; H2 0.12 0.77 2.36; C3 -0.41 -1.33 2.03; H4 -1.10 -1.37 2.89; C5 0.20 -2.56 1.64; H6 0.00 -3.42 2.29; Pt(s) -1.31 0.84 0.16; Pt(s) 1.32 -0.07 0.06; Pt(s) -1.20 -2.02 0.09; Pt(s) 1.53 -2.89 0.16"}, "run_times": ["a search for a fragment's poses with the learned potential PET-MAD (82 atoms): 675 s on 16 vCPUs (Intel Xeon).", "relaxations with a learned potential, and not DFT (82 atoms): 13 s on one shared H100.", "rev-vdW-DF2 relaxation of a slab, 6 runs (76 to 82 atoms): 80 to 242 s each on 16 vCPUs (AMD EPYC, Intel Xeon).", "rev-vdW-DF2 single point on a slab, with a search for lower electronic states, 3 runs (76 to 82 atoms): 46 to 482 s each on 16 vCPUs (AMD EPYC, Intel Xeon).", "r²SCAN+rVV10 single point on a slab, with a search for lower electronic states, 2 runs (76 to 82 atoms): 208 to 324 s each on 16 vCPUs (AMD EPYC).", "optB88-vdW single point on a slab, with a search for lower electronic states, 2 runs (76 to 82 atoms): 71 to 146 s each on 16 vCPUs (AMD EPYC, Intel Xeon).", "RPBE single point on a slab, with a search for lower electronic states, 2 runs (76 to 82 atoms): 78 to 97 s each on 16 vCPUs (AMD EPYC, Intel Xeon).", "rev-vdW-DF2 force constants of an adsorbate by finite differences in the DFT code (82 atoms): 661 s on 16 vCPUs (AMD EPYC)."]}